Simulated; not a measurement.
{"title": "H₂O breaking the Si–C back bond of (*C)₃SiH, on 4H-SiC(0001), with one H on each top Si atom", "sort": "cleavage of a back bond", "process": "chemical etching, by neutral molecules or atoms in a vacuum, with no ions, light or solvent", "equation": "(*C)₃SiH + H₂O(g) → (*C)₂SiH(OH) + *CH", "notation": "A star marks an atom that is bound to the rest of the solid, a dot a dangling bond, and (g) one molecule or atom in the gas.", "surface": "4H-SiC(0001), with one H on each top Si atom.", "molecules": ["H₂O, water"], "series": [{"series": "A molecule breaks one of a surface atom's bonds (the proton's relay: none; the surface: 4H-SiC(0001), with one H on each top Si atom; the site: 1; the bond: to *C (a back bond); the atom's end groups: H; the atom's bonds to the solid: 3)", "what_changes": "the etchant", "here": "H₂O"}, {"series": "A molecule breaks one of a surface atom's bonds (the etchant: H₂O; the proton's relay: none; the surface: 4H-SiC(0001), with one H on each top Si atom; the site: 1; the bond: to *C (a back bond); the atom's bonds to the solid: 3)", "what_changes": "the atom's end groups", "here": "H"}, {"series": "A molecule breaks one of a surface atom's bonds (the etchant: H₂O; the proton's relay: none; the atom's end groups: H; the atom's bonds to the solid: 3; the kind of bond: one to the solid)", "what_changes": "the surface and its site, and where an atom has unlike bonds the one that breaks", "here": "4H-SiC(0001), with one H on each top Si atom; site 1; (*C)₃SiH; bond to *C (a back bond)"}], "method": {"slab": "The slab was cut from the bulk crystal, with 4 bilayers and an H-capped back. The lowest bilayer and its H are held. For this record DFT relaxed all but the 36 held atoms of the slab's 120 (Si₄₈C₄₈H₂₄), in a periodic cell of 10.65 by 10.65 Å at 120° (0.98 nm²) that is 25 Å high. The cell's sides and the held atoms' places were set beforehand, with our DFT code, another plane-wave PAW code.", "dft": "Plane-wave PAW DFT in VASP 6.6.1, with a cutoff of 500 eV, the Γ point alone, Gaussian smearing of 0.01 eV and a dipole correction. Each gas is one molecule in a box, at the same cutoff. The PAW datasets are VASP's C_GW_new, H_GW, O_GW_new and Si, whose projectors are applied in real space on slabs. Structures were converged on r²SCAN+rVV10's own forces, to 0.03 eV/Å unless a doubt says otherwise, by our optimiser, in which a learned potential only chooses the next point. Each energy is then a single point from a fresh start, with its total moment held at a whole number. Where a closed shell on a slab had orbitals that polarise easily, or a narrow gap, a start with opposed moments was tried too, and a triplet if that won, if the gap was narrow or, in r²SCAN+rVV10, if one atom had filled and empty levels close together. A molecule with a small gap was tried at other total moments. Other methods began from r²SCAN+rVV10's moments, and on a slab kept an open shell's total. The lowest state is given, and that search can miss a lower one. The values in HSE06-D3(BJ), rev-vdW-DF2 and RPBE are such single points on r²SCAN+rVV10's structures, and not those methods' own minima or saddles. RPBE has no dispersion term, so can put a state that dispersion binds, as it does a large adsorbed molecule, far too high. Short launches in RPBE start each run, seed its spins, and print the charges of r²SCAN+rVV10's orbitals, which they then hold still. Their energies and forces, of which VASP can warn, aren't used. HSE06's exact exchange is on VASP's coarser grid (PRECFOCK = Fast), which by an estimate puts about 1% of such cases off by 0.02 to 0.05 eV, or over 10% of a small value.", "search": "Paths were searched with the potential PET-MAD (PET-MAD-S 1.6, learned from r²SCAN without spin), with D3(BJ) added. From 3 choices of reacting atoms it relaxed 100 poses with the bonds half made, tried to climb from 6 of them to saddles, and drove the bonds from 10 other starts, and found 16 paths, repeats included. 2 of the lowest paths were then tried in DFT. The record gives one that runs downhill from the gas if there is one, and otherwise the lowest, preferring those without side reactions. Each saddle has a negative curvature in DFT, and was followed down on both sides. A lower path, or another reaction altogether, may exist. Any barrier between the gas and the path's start wasn't searched for in DFT. Beside those counts, a second search from 25 new starts, with another learned potential, offered DFT one further path. The lowest product was also sought by a second search, from new starts.", "clusters": "A value “on a cluster” is the slab's in HSE06-D3(BJ), plus the named method's less HSE06-D3(BJ)'s on C6H26OSi6, which is cut from each structure around the reacting atoms, with H on its 19 cut bonds. A gas is its own cluster. Those runs are PySCF's, all-electron and scalar-relativistic (X2C), with density fitting and no counterpoise correction. The functionals are in x2c-TZVPPall with added diffuse functions, and the VV10 and rVV10 terms are evaluated on densities that were converged without them. Whatever the cluster leaves out, such as most of a molecule's binding by dispersion, stays the hybrid's. As a test of the cut, the change from r²SCAN+rVV10 to HSE06-D3(BJ) in the barrier differs by 0.04 eV between cluster and slab, or 2% of that value. In six steps of deposition, ωB97M-V's values on a cluster lay a mean 0.07 eV (6%) from its values on the whole slab in our DFT code, mostly binding more, and 0.19 eV (25%) for one adsorption.", "zero_point_terms": "They are harmonic, from the vibrations of 13 atoms at and around the reacting bonds, with all the others held. DFT's are from central differences of 0.03 Å, which soften the turning of an X–H, so that a free H₂'s or HF's reads up to about 200i cm⁻¹. "}, "known_errors": ["Where 17 saddles from the same search were set against experiments, mostly for small molecules on silicon and metals, r²SCAN+rVV10's energy from the gas was off by 0.38 eV on average (70% of their mean size), and too low in 16. Against seven measured activation energies of eliminations from silanes, halodisilanes and germanes in the gas, r²SCAN+rVV10 with zero-point terms was off by 0.18 eV on average (8%), and missed our mark on the changes between like reactions (0.28 eV off, or about 100% of their mean size). On those molecules ωB97M-V (7%) and CCSD(T) (5%) met our marks. The highest step of one atom's removal didn't predict the measured activation energies of eight whole etches of Si and SiO₂, and missed our mark. Three of those, all by halogens or their atoms, had a stage for which no path to a stable product was found, and the other five were off by 0.8 eV on average (about 80%). These checks, and any counts of repeated searches, are from calculations in our DFT code, another code. The quickest 26 of 28 steps that were searched afresh in both codes had the same sort of outcome, though in one a search found only a part of the path. Their r²SCAN+rVV10 barriers and other energies differed by a mean 0.018 eV (under 2%), and by at most 0.05 eV but for two reaction energies (0.13 and 0.28 eV), whose searches probably found different products. The other 2 weren't compared.", "In a random 44 steps with a whole barrier, a harder search from another seed moved that by a mean 0.04 eV (3%), and lowered no highest saddle by over 0.05 eV, but in two it found only a barrier 0.3 or 0.5 eV (5 or 48%) higher. Of eight with a partial or stray path, it lowered one by 1.05 eV (75% of those barriers' mean). Of 11 with no barrier, it gave a saddle in one. ", "Energies are electronic ones, extrapolated to no smearing, with no zero-point, thermal or entropy terms and no spin–orbit coupling. They hold for this slab and coverage, and the slab's size wasn't varied for this case."], "reacting_bonds": {"mechanism_searched": "The reacting Si atom gains OH, and the C atom from which it parts gains H.", "site_and_mechanism": "directly", "bonds_to_form": ["Si85–O121", "C73–H122"], "bonds_to_break": ["O121–H122", "Si85–C73"]}, "outcome": "One saddle was found on the path.", "values": [{"quantity": "barrier", "definition": "The energy of the saddle less that of the path's start.", "eV": {"r²SCAN+rVV10": 2.32, "HSE06-D3(BJ)": 2.34, "rev-vdW-DF2": 2.35, "RPBE": 2.77, "ωB97M-V on a cluster": 2.45}, "agreement": "The slab's 3 methods with dispersion span 0.03 eV, or 1% of r²SCAN+rVV10's value.", "zero_point_term_to_add_eV": {"r²SCAN+rVV10": -0.01}}, {"quantity": "saddle's energy from the gas", "definition": "The energy of the saddle less that of the reactants apart. It's negative where the saddle lies below the gas's level.", "eV": {"r²SCAN+rVV10": 2.22, "HSE06-D3(BJ)": 2.23, "rev-vdW-DF2": 2.26, "RPBE": 2.81, "ωB97M-V on a cluster": 2.35}, "agreement": "The slab's 3 methods with dispersion agree on the sign, and span 0.04 eV, or 2% of r²SCAN+rVV10's value. RPBE, without dispersion, has the same sign as r²SCAN+rVV10.", "zero_point_term_to_add_eV": {"r²SCAN+rVV10": 0.0}}, {"quantity": "reverse barrier", "definition": "The energy of the saddle less that of the path's end.", "eV": {"r²SCAN+rVV10": 1.32, "HSE06-D3(BJ)": 1.27, "rev-vdW-DF2": 1.25, "RPBE": 1.27, "ωB97M-V on a cluster": 1.43}, "agreement": "The slab's 3 methods with dispersion span 0.07 eV, or 5% of r²SCAN+rVV10's value.", "zero_point_term_to_add_eV": {"r²SCAN+rVV10": -0.12}}, {"quantity": "largest rise", "definition": "Each method's own largest rise from one state to a later one, between the reactants and the products, among the states that it calculated. In r²SCAN+rVV10 it's from the path's start to the saddle.", "eV": {"r²SCAN+rVV10": 2.32, "HSE06-D3(BJ)": 2.34, "rev-vdW-DF2": 2.35, "RPBE": 2.81, "ωB97M-V on a cluster": 2.45}, "agreement": "The slab's 3 methods with dispersion span 0.03 eV, or 1% of r²SCAN+rVV10's value.", "zero_point_term_to_add_eV": {"r²SCAN+rVV10": -0.01}}, {"quantity": "adsorption energy", "definition": "The energy of the path's start less that of the reactants apart. It's negative where the gas binds, before it reacts. Only places near the reacting sites were searched.", "eV": {"r²SCAN+rVV10": -0.1, "HSE06-D3(BJ)": -0.11, "rev-vdW-DF2": -0.09, "RPBE": 0.05, "ωB97M-V on a cluster": -0.1}, "agreement": "The slab's 3 methods with dispersion agree on the sign, and span 0.02 eV. RPBE, without dispersion, has the opposite sign to r²SCAN+rVV10.", "zero_point_term_to_add_eV": {"r²SCAN+rVV10": 0.01}}, {"quantity": "reaction energy", "definition": "The energy of the path's end less that of the reactants apart. It's negative where the step releases energy. The product is the minimum in which this path ends, and may not be the lowest.", "eV": {"r²SCAN+rVV10": 0.9, "HSE06-D3(BJ)": 0.96, "rev-vdW-DF2": 1.01, "RPBE": 1.55, "ωB97M-V on a cluster": 0.93}, "agreement": "The slab's 3 methods with dispersion agree on the sign, and span 0.11 eV, or 12% of r²SCAN+rVV10's value. RPBE, without dispersion, has the same sign as r²SCAN+rVV10.", "zero_point_term_to_add_eV": {"r²SCAN+rVV10": 0.12}}], "rate_constants": {"about": "log₁₀ of rates in s⁻¹ over one saddle at one site, by harmonic transition-state theory. Each takes its method's energies, and r²SCAN+rVV10's quantum vibrations of the atoms that the zero-point terms cover, with those under 50 cm⁻¹ raised to that. The spread is that of the methods with dispersion. It isn't the whole error, since tunnelling, other paths, anharmonic motion and the other atoms' entropy are left out. None is given where a barrier is too low for the theory, or from a molecule that the method binds by under 3kT. They haven't been checked against measurements, and aren't rates of growth or etching.", "tables": [{"of": "From the gas over the saddle. It's for a free site and an ideal gas at 1 Torr, and holds while adsorbed molecules mostly desorb again. None is given where they would mostly fill the site.", "rates": [{"celsius": 25, "log10_per_second": {"r²SCAN+rVV10": -35.1, "HSE06-D3(BJ)": -35.3, "rev-vdW-DF2": -35.8, "RPBE": -45.1, "ωB97M-V on a cluster": -37.3}, "spread_in_decades": 2.2}, {"celsius": 250, "log10_per_second": {"r²SCAN+rVV10": -19.2, "HSE06-D3(BJ)": -19.3, "rev-vdW-DF2": -19.6, "RPBE": -24.9, "ωB97M-V on a cluster": -20.4}, "spread_in_decades": 1.2}, {"celsius": 600, "log10_per_second": {"r²SCAN+rVV10": -10.6, "HSE06-D3(BJ)": -10.7, "rev-vdW-DF2": -10.8, "RPBE": -14.0, "ωB97M-V on a cluster": -11.4}, "spread_in_decades": 0.8}]}, {"of": "From the path's start over the saddle. The molecule can desorb instead, so this doesn't rank gases by how readily they react.", "rates": [{"celsius": 25, "log10_per_second": {"r²SCAN+rVV10": -29.2, "HSE06-D3(BJ)": -29.5, "rev-vdW-DF2": -29.7, "RPBE": null, "ωB97M-V on a cluster": -31.3}, "spread_in_decades": 2.1}]}, {"of": "Backwards from the path's end over the saddle.", "rates": [{"celsius": 25, "log10_per_second": {"r²SCAN+rVV10": -7.6, "HSE06-D3(BJ)": -6.8, "rev-vdW-DF2": -6.4, "RPBE": -6.7, "ωB97M-V on a cluster": -9.4}, "spread_in_decades": 3.0}, {"celsius": 250, "log10_per_second": {"r²SCAN+rVV10": 1.2, "HSE06-D3(BJ)": 1.7, "rev-vdW-DF2": 1.9, "RPBE": 1.8, "ωB97M-V on a cluster": 0.2}, "spread_in_decades": 1.7}, {"celsius": 600, "log10_per_second": {"r²SCAN+rVV10": 5.9, "HSE06-D3(BJ)": 6.2, "rev-vdW-DF2": 6.3, "RPBE": 6.3, "ωB97M-V on a cluster": 5.3}, "spread_in_decades": 1.0}]}]}, "notes": ["A separate search over sites and conformers found no product of this equation alone that lies more than 0.05 eV below this path's."], "states": {"about": "All of these are r²SCAN+rVV10's, unless a key names another method. An atom's number is its place in the cell, and a bonded neighbour is any atom within about 1.3 times the sum of the covalent radii, which at a saddle can be a mere contact. Energies count from the surface before the step, with any arriving gas far away. An imaginary wavenumber is from DFT's curvature along a direction that the optimiser's model gave, so its size is roughly a lower limit. Stiff vibrations are the harmonic ones above 1300 cm⁻¹, of the atoms around the reacting bonds alone. A slab's gap and edges are those of the whole thin slab at its k-points, surface states and underside included, so they aren't the material's own. Where a molecule has no bound empty level, its LUMO is a state of its box. The dipole is the whole cell's, and is positive where its positive end is on top. Bader's charges are from VASP's smooth valence density, in basins that critic2 found, and in tests lay up to 0.23 e from those of our DFT code (about 6% of Si's, and 10% of H's). ", "in_order": [{"state": "the surface before the step", "is": "a minimum", "lengths_Å": {"Si85–C73": 1.88}, "stiff_vibrations_per_cm": [2173, 2174, 2184], "bonded_neighbours_Å": {"C73": "Si88 1.88, Si89 1.88, Si85 1.88, Si61 1.89", "Si85": "H109 1.49, C83 1.88, C82 1.88, C73 1.88"}, "bader_charges_e": {"C73": -2.76, "Si85": 2.73}, "gap_eV": {"r²SCAN+rVV10": 2.84, "HSE06-D3(BJ)": 3.44}, "band_edges_from_the_vacuum_eV": {"r²SCAN+rVV10": {"highest_filled": -6.14, "lowest_empty": -3.29}, "HSE06-D3(BJ)": {"highest_filled": -6.51, "lowest_empty": -3.07}}, "dipole_e_Å": -1.04}, {"state": "the arriving gas", "is": "a molecule of H₂O", "lengths_Å": {"O121–H122": 0.96}, "stiff_vibrations_per_cm": [1629, 3778, 3882], "bonded_neighbours_Å": {"O121": "H122 0.96, H123 0.96", "H122": "O121 0.96"}, "bader_charges_e": {"O121": -1.25, "H122": 0.62}, "homo_lumo_gap_eV": {"r²SCAN+rVV10": 7.19, "HSE06-D3(BJ)": 7.95}}, {"state": "the path's start", "is": "a minimum", "energy_eV": -0.1, "lengths_Å": {"Si85–O121": 4.12, "C73–H122": 3.85, "O121–H122": 0.96, "Si85–C73": 1.88}, "stiff_vibrations_per_cm": [1627, 2147, 2191, 2200, 3755, 3856], "bonded_neighbours_Å": {"C73": "Si88 1.88, Si85 1.88, Si89 1.88, Si61 1.89", "Si85": "H109 1.49, C83 1.88, C82 1.88, C73 1.88", "O121": "H123 0.96, H122 0.96", "H122": "O121 0.96"}, "bader_charges_e": {"C73": -2.76, "Si85": 2.73, "O121": -1.23, "H122": 0.61, "sum over the atoms from the gas": -0.01}, "gap_eV": {"r²SCAN+rVV10": 2.84, "HSE06-D3(BJ)": 3.44}, "dipole_e_Å": -1.15}, {"state": "the saddle", "is": "a saddle", "energy_eV": 2.22, "lengths_Å": {"Si85–O121": 1.78, "C73–H122": 1.42, "O121–H122": 1.17, "Si85–C73": 2.36}, "angles_deg": {"H122–O121–Si85": 80, "C73–Si85–O121": 73, "O121–H122–C73": 149, "Si85–C73–H122": 56}, "imaginary_wavenumber_per_cm": 1111, "stiff_vibrations_per_cm": [1745, 1999, 2135, 2175, 3726], "bonded_neighbours_Å": {"C73": "Si88 1.88, Si89 1.88, Si61 1.91, Si85 2.36", "Si85": "H109 1.52, O121 1.78, C83 1.85, C82 1.86, C73 2.36", "O121": "H123 0.97, H122 1.17, Si85 1.78", "H122": "O121 1.17"}, "bader_charges_e": {"C73": -2.58, "Si85": 2.79, "O121": -1.4, "H122": 0.52, "sum over the atoms from the gas": -0.21}, "gap_eV": {"r²SCAN+rVV10": 2.78, "HSE06-D3(BJ)": 3.37}, "dipole_e_Å": -0.8}, {"state": "the path's end", "is": "a minimum", "energy_eV": 0.9, "lengths_Å": {"Si85–O121": 1.66, "C73–H122": 1.08, "O121–H122": 2.19, "Si85–C73": 2.9}, "stiff_vibrations_per_cm": [2192, 2208, 2213, 3211, 3826], "bonded_neighbours_Å": {"C73": "H122 1.08, Si88 1.86, Si89 1.86, Si61 1.86", "Si85": "H109 1.49, H122 1.88, O121 1.66, C83 1.88, C82 1.88", "O121": "H123 0.96, Si85 1.66", "H122": "C73 1.08, Si85 1.88"}, "bader_charges_e": {"C73": -2.0, "Si85": 2.83, "O121": -1.47, "H122": -0.12, "sum over the atoms from the gas": -0.92}, "gap_eV": {"r²SCAN+rVV10": 2.79, "HSE06-D3(BJ)": 3.39}, "dipole_e_Å": -0.83, "other_bonds_since_the_reactants": "Si85–H122 formed"}]}, "structures": {"about": "Positions in Å of the reacting groups and the atoms that hold them, with the vacuum along +z. The minima and saddles are r²SCAN+rVV10's. The slab is periodic in its plane, so two bonded atoms may be printed a cell apart.", "the path's start": "Si61 -0.89 4.61 12.77; C73 -0.89 4.61 14.66; C82 -3.55 3.07 14.65; C83 -3.55 6.15 14.66; Si85 -2.67 4.61 15.27; Si88 0.00 3.07 15.27; Si89 0.00 6.15 15.28; H109 -2.67 4.61 16.76; O121 -0.96 4.88 19.02; H122 -0.42 4.29 18.47; H123 -1.72 4.34 19.26", "the saddle": "Si61 -0.90 4.61 12.83; C73 -0.85 4.61 14.73; C82 -3.58 3.04 14.67; C83 -3.58 6.20 14.67; Si85 -3.08 4.62 15.50; Si88 0.05 3.04 15.23; Si89 0.05 6.18 15.25; H109 -4.22 4.60 16.50; O121 -2.02 4.67 16.93; H122 -1.22 4.52 16.10; H123 -2.18 4.02 17.63", "the path's end": "Si61 -0.83 4.61 12.71; C73 -0.69 4.61 14.57; C82 -3.62 3.07 14.76; C83 -3.62 6.16 14.76; Si85 -3.32 4.61 15.79; Si88 0.04 3.05 15.27; Si89 0.03 6.17 15.27; H109 -4.46 4.61 16.74; O121 -2.09 4.62 16.91; H122 -1.75 4.60 14.74; H123 -2.41 4.61 17.81"}, "notes_on_the_results": {"doubts": ["It ends on a hexagonally stacked bilayer, which is one of this polytype's two sorts of terrace."]}, "run_times": ["search for the step's paths with the learned potential PET-MAD and D3(BJ) (123 atoms): 1,597 s on 16 vCPUs (AMD EPYC).", "starts for a second search with the learned potential PET-MAD and D3(BJ) (123 atoms): 276 s on 8 vCPUs (AMD EPYC).", "searches for saddles and their ends with a learned potential, and not DFT (123 atoms): 47 s on one shared H100.", "single points on a second search's paths with the learned potential PET-MAD and D3(BJ) (123 atoms): 52 s on 4 vCPUs (AMD EPYC).", "search for the lowest product with the learned potential PET-MAD and D3(BJ) (123 atoms): 337 s on 16 vCPUs (AMD EPYC).", "first guesses at the step's saddles with the learned potential PET-MAD and D3(BJ) (123 atoms): 285 s on 16 vCPUs (AMD EPYC).", "relaxations with a learned potential, and not DFT (123 atoms): 53 s on one shared H100.", "checks of the proposed structures with the learned potential PET-MAD and D3(BJ) (123 atoms): 27 s on 8 vCPUs (AMD EPYC).", "single points of a molecule or a capped cluster in HSE06-D3(BJ), ωB97M-V, r²SCAN+rVV10, in a triple-zeta basis, in PySCF, 4 runs (36 to 39 atoms): 447 to 1,072 s each on 16 vCPUs (AMD EPYC, Intel Xeon).", "single points of a molecule or a capped cluster in HSE06-D3(BJ), ωB97M-V, r²SCAN+rVV10, in a triple-zeta basis, in PySCF (3 atoms): 12 s on 8 vCPUs (AMD EPYC)."]}